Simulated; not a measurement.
{"formula": "ThAm2O6", "space_group": "P-3m1", "property": "magnetic ground state among collinear orders", "method": {"name": "r²SCAN", "program": "dft", "known_error": "On compounds of Ce, Yb and the actinides in our tests, it told rightly whether a magnet has a net moment or is an antiferromagnet in 29 of 41, and gave moments to 30 of 43 that have no magnetic order."}, "notes": ["The moments are spins alone, and a site's is that within a sphere whose radius is about 0.4 of its atom's shortest bond.", "A label such as O1 counts that element's sites, in the structure's order.", "The values with spin–orbit coupling rest on a further run, with no atom moved and the spins started along c. All the others leave it out.", "The polarisation is averaged over about 0.1 eV.", "Nearly all the compounds of Am from which the hull is built are copies of like elements' compounds, so a missing competing phase is likelier than usual.", "A partly filled 5f shell has several states in r²SCAN, and a calculation can end in one that is up to 0.1 eV per atom above the lowest, with another gap and another ranking of the magnetic orders. In our tests against measurement, r²SCAN bound trivalent americium too weakly, by about 0.8 eV for each Am atom, and tetravalent by 0.4. So it can make americium divalent where it really isn't.", "The moments on americium are the spins alone, without the orbital moment, which opposes the spin and is usually as large or larger. The real moments on americium, and their order, may be quite different, or they may vanish.", "r²SCAN can give a metal moments that are too large, or that the real one lacks, and can choose the wrong order."], "caution": "Some of these results are doubtful; see the notes after them.", "values": {"magnetic_order": "ferromagnetic", "kind_of_order_is_decided_in_this_method": false, "net_moment_μB_per_formula_unit": 10.0, "magnetisation_T": 0.95, "site_moments_μB": {"Am": 4.86, "O1": -0.13, "O3": -0.22}, "spin_polarisation_at_fermi_level_percent": 100, "whole_band_gap_of_the_insulating_spin_eV": 4.08, "with_spin_orbit": {"sizes_of_spin_moments_μB": {"Am": 4.62, "O": {"from": 0.02, "to": 0.17}}, "net_spin_moment_μB_per_formula_unit": 9.67}, "without_it_on_the_same_k_points": {"sizes_of_spin_moments_μB": {"Am": 4.85, "O": {"from": 0.03, "to": 0.22}}, "net_spin_moment_μB_per_formula_unit": 10.0}, "list_of_orders": [{"order": "parallel spins", "energy_meV_per_magnetic_atom": 0}, {"order": "spins opposed in none of the Am–Am pairs at 3.79 Å and all at 6.79 Å", "energy_meV_per_magnetic_atom": 1.1}, {"order": "spins opposed in 1/6 of the Am–Am pairs at 3.79 Å and 1/3 at 6.79 Å", "energy_meV_per_magnetic_atom": 47}, {"order": "spins opposed in all of the Am–Am pairs at 3.79 Å and none at 6.79 Å", "energy_meV_per_magnetic_atom": 82}]}, "structure": {"cell": {"a": 3.859, "c": 9.482}, "sites": [["Th", "1a", 0, 0, 0], ["Am", "2d", "1/3", "2/3", 0.3381], ["O", "2c", 0, 0, 0.259], ["O", "2d", "1/3", "2/3", 0.0887], ["O", "2d", "1/3", "2/3", 0.581]], "relaxed_in": "r²SCAN", "starting_structure": "a guess, made by putting other elements into another crystal's structure, with its cell estimated from like compounds, by learned potentials and a fit to DFT's volumes"}, "ground_state": {"method": "r²SCAN", "program": "dft", "energy_above_hull_meV_per_atom": 27}, "notes_on_the_results": {"notes": ["By their coarse meshes of k-points, the list's energies can be several meV off.", "The magnetic order is undecided, since the lowest states are too close to rank with confidence. One of them has opposed spins and no net moment, and the values are for another.", "This is the lowest state found from 13 collinear starts. The list's distances and energies, per Am, are from rougher runs with fewer k-points, on the structure relaxed from parallel spins. With the full k-points, and relaxed only where that promised a gain, the best other state lies 1.2 meV per Am higher. The list leaves out further states, from +82 up.", "It is a half-metal, with its gap in the minority spin. r²SCAN puts the filled 5f levels of americium too high and the empty ones too low, which can close a gap, and then makes its magnetic order and spin polarisation unreliable. Such salts are usually insulators, so the real crystal may well have a gap.", "Spin–orbit coupling takes the ground state's density of states at the Fermi level from 0.57 to 0.68 per eV per atom."]}}